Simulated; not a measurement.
{"formula": "Y4Ru3Au", "space_group": "P4/mmm", "property": "vacancy", "of": {"defect": "Ru vacancy", "site": ["Ru", "1c", 0.5, 0.5, 0], "charge": 0}, "method": {"name": "r²SCAN supercell, relaxed in a fixed cell", "program": "dft", "known_error": "In 25 pure metals the vacancy's energy was 0.3 eV from the measured one on average and up to 1.1 eV off; no alloy or metallic compound was checked, and of magnetic compounds only two oxides, whose O vacancies were 0.3 and 0.9 eV too high."}, "notes": ["It is in a supercell of 64 atoms that repeats every 9.7 Å.", "In the compound the chemical potential of Ru is at most its element's, and wherever it is lower, the vacancy costs less by as much.", "An element's sites are numbered in the order in which the structure lists them.", "The values leave out spin–orbit coupling."], "values": {"formation_energy_with_its_atom_put_in_its_element_eV": 0.57, "the_same_with_no_atom_moved_eV": 0.58, "element_as": "hcp Ru (space group P6_3/mmc)", "change_of_net_moment_muB": 0.0}, "structure": {"cell": {"a": 3.438, "c": 13.788}, "sites": [["Y", "2g", 0, 0, 0.1209], ["Y", "2g", 0, 0, 0.3621], ["Ru", "1c", 0.5, 0.5, 0], ["Ru", "2h", 0.5, 0.5, 0.248], ["Au", "1d", 0.5, 0.5, 0.5]], "relaxed_in": "r²SCAN", "starting_structure": "a guess, made by putting other elements into another crystal's structure, and relaxing or resizing it with learned potentials"}, "ground_state": {"method": "r²SCAN", "program": "dft", "energy_above_hull_meV_per_atom": 5, "magnetic_order": "none"}, "notes_on_the_results": {"notes": ["Of the sites that DFT relaxed, the cheapest is Ru1.", "Relaxing moves the nearest atoms: 8 Y by under 0.01 Å; 6 Ru by 0.01 Å outwards.", "A learned potential (PET-OMat) gave DFT its first guesses, and found no other low minimum by pushing the atoms around this vacancy. Also relaxed: Ru2, 0.28 eV higher (its largest move is Ru's 0.03 Å). That comparison is only on the relaxation's coarser k-points."]}, "run_times": {"this_property": ["The learned potential PET-OMat, relaxations of a supercell with a vacancy (63 atoms, 2 defect positions): 23 s on 16 vCPUs (Intel Xeon).", "r²SCAN relaxation in a fixed cell, 3 runs (18 k-points, 4 steps): from 17 s (64 atoms) to 99 s (63 atoms) on 16 vCPUs, summing to 2.2 min.", "r²SCAN single point, 7 runs (63 atoms): from 25 s (18 k-points) to 2.5 min (18 k-points, spin-polarised) on 16 vCPUs, summing to 9.6 min.", "r²SCAN single point, 2 runs (8 atoms): 9 s (144 k-points) and 23 s (864 k-points) on 4 vCPUs (Intel Xeon).", "Together these used 3.3 vCPU-hours.", "Its runs, timed or not, include those on the perfect crystal, but not any shared ones behind its element's energy."]}}